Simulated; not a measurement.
{"material": "amorphous SiO₂/largely crystalline HfO₂ with an oxide layer of Ge, at 3.6×10¹⁴ cations/cm²", "family": "thinner and thicker dipole layers between amorphous silica and largely crystalline hafnia", "design": {"dopant": "Ge", "codopant": null, "share": 50, "cations": 4}, "added_cations_1e14_per_cm2": {"Ge": 3.63}, "method": "Learned potentials made this structure. NEP89 quenched the two films, and PET-MAD relaxed them, and then, with every mass set to 25 u, melted the middle of the stack at 5000 K, held it at 3200 K for 4.5 ps, cooled it to 1400 K in 9 ps and then to 100 K, and relaxed it. r²SCAN at 500 eV (PAW, Γ point, dipole correction) then relaxed it for up to 12 steps, towards 0.12 eV/Å. Atoms tagged 0 stayed where the potentials put them, and those tagged 2 moved as one body. The undoped stacks' and crystalline oxides' values were calculated beforehand in the DFT code, with the same PAW files. A threshold shift is the vacuum step of a blank, which is the same stack with a layer of HfO₂, less this stack's. The blank's layer has as many cations as this one. What HSE06 adds to the blank is taken from a blank with eight. No cell was tested for whether bonds still join the silica to the hafnia.", "check_against_measurements": "At this dose the method failed its check. With La, Al and Y, mean shifts from the blank were 0.165 V off, where predicting no shift gives 0.166, though the three came out in the measured order. From the stack with no layer, which wasn't the check's zero, they were 0.05 V off. The measured values were interpolated or scaled from other doses, and the other elements and quantities are unchecked at this one. No measured shift was compared for Ge.", "limits": "There is no silicon channel, gate metal or fixed charge, and the layer was put at the interface by hand. The potentials have no explicit long-range electrostatics. PET-MAD's energies favour large dipoles more than r²SCAN's do, so it probably exaggerates differences between layers. The slab's free faces can set its gap. The melt's height is fixed by an assumed volume for each oxide, which the added thickness mostly repeats.", "note": "This is one small glass. Its step scatters from glass to glass by 0.6 to 1.2 V, depending on the layer, so only the mean of many is a prediction. A state's shares are as the DFT code divides it among the atoms, and another division would give other shares.", "zero_of_the_shifts": "The blank only adds HfO₂ to HfO₂, which should shift nothing, yet its vacuum step lies 0.21 ± 0.05 V from that of the stack with no layer, for an unknown cause. So the zero of these shifts is unsure by about that much, and those from the blank were mostly more negative than the measured ones.", "threshold_shift_of_all_cells_V": {"mean": 0.013, "standard_error": 0.075, "cells": 125, "mean_from_the_stack_with_no_layer": 0.232}, "r2SCAN": {"vacuum_step_hafnia_less_silica_eV": -1.162, "slab_gap_eV": 3.679, "highest_filled_state_shares": {"O": 0.93, "Si": 0.07, "Hf": 0.0, "Ge": 0.0}, "lowest_empty_state_shares": {"O": 0.46, "Si": 0.01, "Hf": 0.51, "Ge": 0.02}, "threshold_shift_V": 0.102, "largest_force_left_eV_per_angstrom": 0.096, "dopants": {"Ge": {"effective_coordination_number": 4.18, "oxygen_bond_angstrom": 1.782, "share_of_its_oxygens_on_Si": 0.25, "share_of_its_oxygens_on_Hf": 0.75}}, "Si_O_Si_bridges": 42, "oxygens_on_one_Si": 11, "O_O_bonds": 0}, "structure_from_the_learned_potentials": {"cell_angstrom": [10.5, 10.5, 28.0], "elements": "O O Si O O O O Si Si O O Si O O O Si O O Si Si Si O O Si O O O Si O O Si Si O O O O O Si Si O O O Si Si O O Si O O Si O O O O O O O O O Si O Si Si O O O O Si Si O O Si Hf O O O Hf Hf O O O Hf O Hf O Hf Hf O O Hf Hf O O O O Hf O O O O Hf Hf O Hf Hf O O O O O O O O O Hf Hf Hf Hf O O O O O Hf O O Hf O O O O Hf O O O Hf Hf O O O Hf O O O O Ge Ge O O Ge O O Ge O O O", "tags": "100010111010110001101101111100110011101101010001000101011110010100001000112212121111212222222122211212122112112211121222122111111112122211221221111111111111", "positions_angstrom": [[10.099, 2.294, 11.022], [0.514, 7.755, 8.036], [7.578, 5.099, 6.075], [5.448, 2.96, 7.429], [1.802, 3.677, 11.654], [6.96, 9.418, 5.858], [0.224, 10.236, 10.769], [0.182, 3.49, 11.967], [2.616, 0.598, 9.375], [1.35, 4.02, 5.49], [10.166, 7.984, 14.066], [0.034, 3.964, 6.475], [1.298, 1.538, 9.184], [7.403, 3.827, 13.824], [3.249, 5.728, 5.721], [6.077, 6.374, 8.329], [7.47, 6.648, 5.501], [9.592, 6.177, 9.435], [10.437, 1.118, 9.946], [3.808, 7.034, 6.485], [6.767, 2.707, 12.823], [6.588, 3.489, 11.372], [5.039, 7.69, 5.656], [8.105, 0.049, 13.456], [2.269, 6.276, 12.452], [4.732, 9.198, 9.388], [5.448, 2.042, 13.47], [5.489, 4.534, 10.751], [6.71, 7.757, 7.762], [0.316, 5.029, 7.666], [6.169, 9.6, 9.119], [1.636, 9.853, 11.506], [4.504, 6.445, 7.859], [2.979, 3.756, 7.562], [1.819, 5.81, 16.271], [2.742, 0.411, 10.993], [8.045, 6.882, 11.507], [4.164, 3.02, 8.386], [9.439, 6.244, 11.032], [0.115, 3.341, 13.577], [4.05, 3.232, 5.238], [1.755, 6.159, 9.775], [5.555, 2.891, 5.823], [0.279, 9.499, 14.196], [9.461, 0.794, 8.669], [3.743, 1.508, 8.794], [9.966, 0.881, 7.139], [7.345, 9.06, 10.065], [0.534, 10.145, 6.827], [2.902, 4.169, 5.971], [2.411, 9.718, 8.566], [6.052, 5.851, 9.898], [6.595, 4.036, 5.311], [7.851, 1.474, 12.73], [0.008, 2.388, 6.863], [8.352, 9.381, 12.366], [5.996, 8.233, 12.33], [4.564, 4.873, 12.048], [1.071, 9.554, 15.616], [0.559, 6.25, 8.677], [9.084, 4.483, 5.909], [7.396, 8.371, 11.542], [1.488, 8.949, 7.48], [4.504, 3.793, 9.73], [8.576, 0.774, 6.329], [6.12, 1.372, 5.648], [6.996, 5.216, 7.61], [7.029, 0.372, 6.584], [1.642, 7.012, 11.184], [2.605, 8.134, 6.595], [6.599, 0.377, 8.208], [6.583, 7.89, 6.137], [2.994, 9.25, 16.911], [1.279, 8.263, 17.922], [6.6, 5.613, 22.754], [1.681, 0.365, 20.948], [0.796, 4.287, 15.174], [2.792, 9.112, 21.23], [5.515, 5.541, 18.839], [9.458, 3.864, 20.749], [6.091, 2.039, 18.601], [7.544, 4.736, 15.488], [1.668, 0.283, 17.665], [2.598, 2.01, 17.071], [4.158, 2.115, 22.718], [5.757, 8.123, 14.261], [0.206, 0.362, 22.335], [4.211, 0.366, 20.754], [9.407, 2.115, 22.709], [2.795, 2.115, 21.239], [8.042, 5.612, 21.226], [9.405, 5.618, 22.705], [6.602, 9.108, 22.754], [3.34, 2.159, 19.084], [1.349, 2.113, 22.762], [5.457, 0.359, 22.339], [4.209, 3.862, 20.755], [1.375, 9.855, 13.092], [3.992, 7.349, 17.038], [6.928, 3.86, 20.947], [4.98, 7.41, 18.85], [5.455, 7.36, 22.332], [2.284, 8.456, 11.054], [5.456, 3.861, 22.34], [8.044, 2.112, 21.232], [8.117, 5.466, 19.15], [3.599, 9.129, 18.949], [1.678, 3.863, 20.949], [0.144, 4.749, 18.334], [2.891, 5.728, 19.143], [9.456, 7.362, 20.743], [6.928, 0.361, 20.945], [8.382, 3.582, 16.979], [6.65, 1.724, 16.112], [5.152, 0.877, 15.094], [0.203, 3.863, 22.338], [10.416, 9.782, 17.314], [2.792, 5.615, 21.232], [1.348, 5.615, 22.756], [9.46, 0.367, 20.747], [0.085, 7.275, 11.511], [4.206, 7.36, 20.748], [6.601, 2.109, 22.758], [4.8, 3.705, 18.751], [6.232, 9.034, 18.854], [8.533, 2.423, 19.092], [5.15, 0.191, 18.962], [3.316, 1.587, 15.308], [4.552, 6.614, 14.35], [8.904, 0.554, 17.344], [5.778, 4.926, 16.169], [0.203, 7.362, 22.33], [0.939, 2.861, 16.406], [1.675, 7.363, 20.938], [4.158, 9.111, 22.704], [8.042, 9.112, 21.224], [3.908, 5.544, 15.838], [4.337, 0.334, 17.178], [6.926, 7.362, 20.937], [1.35, 9.11, 22.754], [1.345, 6.269, 18.136], [9.407, 9.113, 22.7], [4.156, 5.615, 22.71], [3.677, 3.808, 17.105], [9.529, 0.048, 14.283], [9.098, 4.113, 18.801], [7.752, 1.908, 17.484], [4.384, 9.368, 15.127], [2.752, 4.418, 14.326], [2.927, 4.677, 12.577], [9.581, 5.542, 15.396], [6.826, 10.058, 14.36], [9.171, 7.278, 15.304], [7.445, 6.946, 14.963], [9.753, 4.788, 11.649], [9.321, 8.172, 16.759]]}, "structure_after_r2SCAN": {"cell_angstrom": [10.5, 10.5, 28.0], "elements": "O O Si O O O O Si Si O O Si O O O Si O O Si Si Si O O Si O O O Si O O Si Si O O O O O Si Si O O O Si Si O O Si O O Si O O O O O O O O O Si O Si Si O O O O Si Si O O Si Hf O O O Hf Hf O O O Hf O Hf O Hf Hf O O Hf Hf O O O O Hf O O O O Hf Hf O Hf Hf O O O O O O O O O Hf Hf Hf Hf O O O O O Hf O O Hf O O O O Hf O O O Hf Hf O O O Hf O O O O Ge Ge O O Ge O O Ge O O O", "tags": "100010111010110001101101111100110011101101010001000101011110010100001000112212121111212222222122211212122112112211121222122111111112122211221221111111111111", "positions_angstrom": [[10.111, 2.325, 11.039], [0.514, 7.755, 8.036], [7.578, 5.099, 6.075], [5.448, 2.96, 7.429], [1.782, 3.721, 11.686], [6.96, 9.418, 5.858], [0.219, 10.27, 10.778], [0.161, 3.539, 11.994], [2.605, 0.606, 9.369], [1.35, 4.02, 5.49], [10.168, 8.077, 14.107], [0.034, 3.964, 6.475], [1.29, 1.55, 9.181], [7.365, 3.945, 13.862], [3.249, 5.728, 5.721], [6.077, 6.374, 8.329], [7.47, 6.648, 5.501], [9.59, 6.199, 9.438], [10.428, 1.15, 9.953], [3.808, 7.034, 6.485], [6.785, 2.809, 12.848], [6.614, 3.56, 11.385], [5.039, 7.69, 5.656], [8.13, 0.158, 13.494], [2.281, 6.323, 12.447], [4.75, 9.14, 9.34], [5.456, 2.126, 13.45], [5.486, 4.562, 10.752], [6.71, 7.757, 7.762], [0.316, 5.029, 7.666], [6.178, 9.586, 9.109], [1.628, 9.889, 11.52], [4.504, 6.445, 7.859], [2.979, 3.756, 7.562], [1.792, 5.978, 16.287], [2.738, 0.434, 10.988], [8.049, 6.965, 11.523], [4.164, 3.02, 8.386], [9.422, 6.281, 11.035], [0.095, 3.458, 13.612], [4.05, 3.232, 5.238], [1.75, 6.177, 9.78], [5.555, 2.891, 5.823], [0.293, 9.586, 14.233], [9.461, 0.794, 8.669], [3.743, 1.508, 8.794], [9.966, 0.881, 7.139], [7.356, 9.12, 10.089], [0.534, 10.145, 6.827], [2.902, 4.169, 5.971], [2.411, 9.718, 8.566], [6.052, 5.874, 9.9], [6.595, 4.036, 5.311], [7.892, 1.593, 12.782], [0.008, 2.388, 6.863], [8.359, 9.491, 12.393], [6.011, 8.361, 12.366], [4.545, 4.891, 12.044], [1.099, 9.678, 15.642], [0.559, 6.25, 8.677], [9.084, 4.483, 5.909], [7.413, 8.46, 11.578], [1.488, 8.949, 7.48], [4.524, 3.792, 9.728], [8.576, 0.774, 6.329], [6.12, 1.372, 5.648], [6.996, 5.216, 7.61], [7.029, 0.372, 6.584], [1.64, 7.043, 11.18], [2.605, 8.134, 6.595], [6.599, 0.377, 8.208], [6.583, 7.89, 6.137], [2.963, 9.454, 16.957], [1.222, 8.456, 17.978], [6.788, 5.848, 22.849], [1.868, 0.6, 21.043], [0.769, 4.441, 15.204], [2.98, 9.347, 21.325], [5.614, 5.761, 18.862], [9.645, 4.099, 20.844], [6.167, 2.239, 18.638], [7.499, 4.874, 15.522], [1.646, 0.499, 17.642], [2.646, 2.236, 17.142], [4.345, 2.35, 22.813], [5.734, 8.299, 14.294], [0.393, 0.597, 22.43], [4.398, 0.601, 20.849], [9.594, 2.35, 22.804], [2.982, 2.35, 21.334], [8.229, 5.848, 21.321], [9.592, 5.853, 22.8], [6.789, 9.343, 22.849], [3.486, 2.322, 19.158], [1.536, 2.348, 22.857], [5.644, 0.595, 22.434], [4.396, 4.097, 20.85], [1.372, 9.917, 13.104], [3.889, 7.523, 17.062], [7.115, 4.096, 21.042], [4.919, 7.576, 18.872], [5.643, 7.595, 22.427], [2.268, 8.492, 11.063], [5.643, 4.096, 22.435], [8.231, 2.347, 21.327], [8.274, 5.714, 19.245], [3.559, 9.36, 19.029], [1.866, 4.098, 21.044], [0.265, 4.948, 18.415], [3.024, 6.058, 19.217], [9.643, 7.597, 20.838], [7.116, 0.597, 21.04], [8.372, 3.8, 17.049], [6.673, 1.94, 16.145], [5.184, 1.061, 15.144], [0.391, 4.098, 22.432], [10.399, 9.975, 17.338], [2.979, 5.85, 21.327], [1.535, 5.851, 22.851], [9.647, 0.602, 20.842], [0.085, 7.287, 11.523], [4.394, 7.596, 20.843], [6.788, 2.344, 22.853], [4.891, 3.934, 18.803], [6.15, 9.207, 18.824], [8.636, 2.654, 19.167], [5.144, 0.396, 18.98], [3.41, 1.919, 15.386], [4.539, 6.787, 14.378], [8.86, 0.727, 17.442], [5.73, 5.061, 16.206], [0.39, 7.598, 22.424], [0.967, 3.06, 16.462], [1.862, 7.598, 21.032], [4.346, 9.346, 22.8], [8.229, 9.347, 21.319], [3.866, 5.713, 15.842], [4.303, 0.526, 17.205], [7.113, 7.597, 21.032], [1.537, 9.345, 22.849], [1.441, 6.48, 18.173], [9.595, 9.349, 22.795], [4.344, 5.851, 22.805], [3.634, 4.076, 17.261], [9.55, 0.144, 14.327], [9.204, 4.332, 18.887], [7.77, 2.129, 17.563], [4.381, 9.564, 15.168], [2.733, 4.553, 14.357], [2.914, 4.72, 12.596], [9.537, 5.69, 15.457], [6.854, 10.192, 14.409], [9.132, 7.422, 15.344], [7.401, 7.1, 15.013], [9.709, 4.814, 11.639], [9.285, 8.403, 16.74]]}, "run_times": ["melt and quench of 2 cells with the learned potential PET-MAD, 64 runs (156 atoms): 2,518 to 5,607 s each on 4 vCPUs (AMD EPYC, Intel Xeon).", "r²SCAN relaxation, 128 runs (156 atoms): 89 to 1,239 s each on 16 vCPUs (AMD EPYC, Intel Xeon).", "HSE06 single point, 3 runs (156 atoms): 444 to 1,556 s each on 16 vCPUs (AMD EPYC, Intel Xeon)."]}